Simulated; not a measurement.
{"series": "Ions by the loss of NMe2 from SiF₃₋ₙ(NMe2)ₙ, in the gas", "what_changes": "the number of F ligands that NMe2 replaces, n", "about": "These values are gathered from the members' own records, and the series may have further members that aren't given here. A pair of members is compared in the methods that have both. The methods disagree on it if two put it in opposite orders, each by more than any stated margin, and it's otherwise too close to tell if one is within that margin. Signs are counted likewise. A percentage is null where the mean size is within the margin. Agreement between methods doesn't show that they're right.", "quantities": [{"quantity": "the threshold at 0 K of dissociative attachment, with the electron on what is lost, in eV", "methods_and_checks": ["A threshold is the least energy that an electron has to bring for the parts at rest, with no barrier or resonance calculated, and a negative one means that the step gives out energy. Single points in PySCF, in a triple-zeta basis with diffuse functions (quadruple zeta for CCSD(T)), on ωB97X-D3(BJ) structures, with a shared spin–orbit shift and, unless the value is vertical, zero-point energy. A member may never have been made. Each ion has the lowest form that any start reached. Other isomers weren't searched for, and may lie lower. Thresholds of attachment aren't checked against measurements."], "members": [{"member": "e⁻ + SiF2(NMe2) → SiF2 + NMe2⁻", "ωB97M-V": 1.39, "PBE0-D3(BJ)": 1.72, "r²SCAN-D4": 1.77, "B2GP-PLYP-D3(BJ)": 1.65, "CCSD(T)": 1.55}, {"member": "e⁻ + SiF(NMe2)2 → SiF(NMe2) + NMe2⁻", "ωB97M-V": 1.26, "PBE0-D3(BJ)": 1.53, "r²SCAN-D4": 1.53, "B2GP-PLYP-D3(BJ)": 1.45, "CCSD(T)": 1.39}, {"member": "e⁻ + Si(NMe2)3 → Si(NMe2)2 + NMe2⁻", "ωB97M-V": 1.41, "PBE0-D3(BJ)": 1.64, "r²SCAN-D4": 1.63, "B2GP-PLYP-D3(BJ)": 1.56}], "agreement": {"margin": 0.05, "all methods": {"on_each_member's_sign": {"agree": 3, "disagree": 0}, "on_each_pair's_order": {"agree": 2, "disagree": 0, "too_close_to_tell": 1}}, "PBE0-D3(BJ) against ωB97M-V": {"on_each_member's_sign": {"agree": 3, "disagree": 0}, "on_each_pair's_order": {"agree": 2, "disagree": 0, "too_close_to_tell": 1}, "mean_difference": 0.277, "mean_absolute_difference_as_percent_of_the_mean_size": 20.4, "mean_absolute_difference_in_changes_between_members_as_percent_of_their_mean_size": 66.7}, "r²SCAN-D4 against ωB97M-V": {"on_each_member's_sign": {"agree": 3, "disagree": 0}, "on_each_pair's_order": {"agree": 2, "disagree": 0, "too_close_to_tell": 1}, "mean_difference": 0.29, "mean_absolute_difference_as_percent_of_the_mean_size": 21.4, "mean_absolute_difference_in_changes_between_members_as_percent_of_their_mean_size": 106.7}, "B2GP-PLYP-D3(BJ) against ωB97M-V": {"on_each_member's_sign": {"agree": 3, "disagree": 0}, "on_each_pair's_order": {"agree": 2, "disagree": 0, "too_close_to_tell": 1}, "mean_difference": 0.2, "mean_absolute_difference_as_percent_of_the_mean_size": 14.8, "mean_absolute_difference_in_changes_between_members_as_percent_of_their_mean_size": 73.3}, "CCSD(T) against ωB97M-V": {"on_each_member's_sign": {"agree": 2, "disagree": 0}, "on_each_pair's_order": {"agree": 1, "disagree": 0}, "mean_difference": 0.145, "mean_absolute_difference_as_percent_of_the_mean_size": 10.9, "mean_absolute_difference_in_changes_between_members_as_percent_of_their_mean_size": 23.1}}}, {"quantity": "the threshold at 0 K of dissociative ionisation, in eV", "methods_and_checks": ["A threshold is the least energy that an electron has to bring for the parts at rest, with no barrier or resonance calculated, and a negative one means that the step gives out energy. Single points in PySCF, in a triple-zeta basis with diffuse functions (quadruple zeta for CCSD(T)), on ωB97X-D3(BJ) structures, with a shared spin–orbit shift and, unless the value is vertical, zero-point energy. A member may never have been made. Each ion has the lowest form that any start reached. Other isomers weren't searched for, and may lie lower. The check that follows covers only the members that are marked as within it. On 16 measured thresholds of dissociative ionisation (of halomethanes, three hydrides and three carbonyls), ωB97M-V is off by a mean of 0.25 eV (2.1%), which passes the limit of 3% that was set beforehand, as do its trends."], "members": [{"member": "e⁻ + SiF2(NMe2) → SiF2⁺ + NMe2 + 2 e⁻", "ωB97M-V": 12.65, "PBE0-D3(BJ)": 12.73, "r²SCAN-D4": 12.61, "B2GP-PLYP-D3(BJ)": 12.75, "CCSD(T)": 12.82}, {"member": "e⁻ + SiF(NMe2)2 → SiF(NMe2)⁺ + NMe2 + 2 e⁻", "ωB97M-V": 10.68, "PBE0-D3(BJ)": 10.68, "r²SCAN-D4": 10.54, "B2GP-PLYP-D3(BJ)": 10.68, "CCSD(T)": 10.8}, {"member": "e⁻ + Si(NMe2)3 → Si(NMe2)2⁺ + NMe2 + 2 e⁻", "ωB97M-V": 9.44, "PBE0-D3(BJ)": 9.38, "r²SCAN-D4": 9.26, "B2GP-PLYP-D3(BJ)": 9.4}], "agreement": {"margin": 0.05, "all methods": {"on_each_member's_sign": {"agree": 3, "disagree": 0}, "on_each_pair's_order": {"agree": 3, "disagree": 0}}, "PBE0-D3(BJ) against ωB97M-V": {"on_each_member's_sign": {"agree": 3, "disagree": 0}, "on_each_pair's_order": {"agree": 3, "disagree": 0}, "mean_difference": 0.00667, "mean_absolute_difference_as_percent_of_the_mean_size": 0.4, "mean_absolute_difference_in_changes_between_members_as_percent_of_their_mean_size": 4.4}, "r²SCAN-D4 against ωB97M-V": {"on_each_member's_sign": {"agree": 3, "disagree": 0}, "on_each_pair's_order": {"agree": 3, "disagree": 0}, "mean_difference": -0.12, "mean_absolute_difference_as_percent_of_the_mean_size": 1.1, "mean_absolute_difference_in_changes_between_members_as_percent_of_their_mean_size": 4.4}, "B2GP-PLYP-D3(BJ) against ωB97M-V": {"on_each_member's_sign": {"agree": 3, "disagree": 0}, "on_each_pair's_order": {"agree": 3, "disagree": 0}, "mean_difference": 0.02, "mean_absolute_difference_as_percent_of_the_mean_size": 0.4, "mean_absolute_difference_in_changes_between_members_as_percent_of_their_mean_size": 4.4}, "CCSD(T) against ωB97M-V": {"on_each_member's_sign": {"agree": 2, "disagree": 0}, "on_each_pair's_order": {"agree": 1, "disagree": 0}, "mean_difference": 0.145, "mean_absolute_difference_as_percent_of_the_mean_size": 1.2, "mean_absolute_difference_in_changes_between_members_as_percent_of_their_mean_size": 2.5}}}]}